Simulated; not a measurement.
{"formula": "K6U5O15(AsO4)2", "space_group": "P2_1/c", "property": "band gap", "method": {"name": "HSE06, without phonons or spin–orbit coupling, but for the values that name the coupling", "program": "dft", "known_error": ""}, "notes": ["Coordinates of k are in the reciprocal axes of the conventional cell."], "caution": "The crystal's structure or ground state is in some doubt; see the notes after the results.", "structure": {"cell": {"a": 6.891, "b": 24.806, "c": 7.148, "beta": 98.89}, "sites": [["K", "4e", 0.2424, 0.2121, 0.697], ["K", "4e", 0.37, 0.1152, 0.2312], ["K", "4e", 0.4552, 0.0405, 0.7345], ["U", "2a", 0, 0, 0], ["U", "4e", 0.0935, 0.5814, 0.016], ["U", "4e", 0.1544, 0.644, 0.5304], ["As", "4e", 0.2865, 0.705, 0.0469], ["O", "2c", 0, 0, 0.5], ["O", "4e", 0.0634, 0.5721, 0.3278], ["O", "4e", 0.1021, 0.5685, 0.7007], ["O", "4e", 0.1061, 0.16, 0.9916], ["O", "4e", 0.161, 0.1074, 0.5337], ["O", "4e", 0.1577, 0.7377, 0.5295], ["O", "4e", 0.1934, 0.6652, 0.8571], ["O", "4e", 0.209, 0.6634, 0.2127], ["O", "4e", 0.2593, 0.022, 0.025], ["O", "4e", 0.3531, 0.5586, 0.0638], ["O", "4e", 0.4186, 0.6313, 0.5674], ["O", "4e", 0.472, 0.2121, 0.4213]], "relaxed_in": "r²SCAN", "starting_structure": "a measured one from the Crystallography Open Database"}, "values": {"band_gap_eV": 3.81, "gap_type": "indirect", "valence_top_at": "Γ", "conduction_bottom_at": "zone-boundary point k = (0, 0.5, 0.5)", "least_direct_gap_eV": 3.85, "least_direct_gap_at": "Γ", "band_gap_with_spin_orbit_eV": 3.43}, "ground_state": {"method": "r²SCAN", "program": "dft", "energy_above_hull_meV_per_atom": 0, "band_gap_eV": 2.13, "band_gap_with_spin_orbit_eV": 1.75, "magnetic_order": "none"}, "notes_on_the_results": {"notes": ["A uranyl group also absorbs light from about 2.5 eV (Skrodzki et al., 2018, Sci. Rep. 8, 11629), by an excitation within the group, which a band gap leaves out.", "HSE06 with spin–orbit coupling gave no result. By the plan of the DFT code, the quick way to the hybrid's levels with spin–orbit coupling needs more memory than this cell's run had here, and no run with more gave a result. Another build or program may need far less.", "The gap with spin–orbit coupling is HSE06's, less the 0.38 eV that the coupling takes from the gap in r²SCAN on this structure.", "The remaining notes are on the crystal's structure and ground state.", "The ground state's band edges weren't searched for again with spin–orbit coupling, so its gap with that may be too wide."]}, "run_times": {"this_property": ["HSE06 single point with band energies, 2 runs (72 atoms, 6 k-points): 7.2 min (bands at 1 k-point) and 12 min (bands at 6 k-points) on 32 vCPUs (AMD EPYC).", "The DFT code, check of an input that wasn't run, unfinished: 69 s on 32 vCPUs (Intel Xeon).", "r²SCAN+SOC single point with band energies (72 atoms, 12 k-points, with a search for the band edges over many further k-points): 4.8 min on 16 vCPUs (Intel Xeon).", "Together these used 12 vCPU-hours.", "Of these, the runs added for a study of the band edges with spin–orbit coupling (methods run: r²SCAN+SOC) used 76 vCPU-minutes.", "A calculation may also rest on runs that weren't added for it."]}}